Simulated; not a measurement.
{"formula": "Cs2AlP3O10", "space_group": "P2_1/c", "property": "orbital make-up of the electronic states", "method": {"name": "r²SCAN, with Löwdin's projections of the states", "program": "our DFT code", "known_error": "In our tests on 61 crystals, our DFT code and VASP agreed within 0.05 eV on a centre and 1 point on a share nine times in ten, but another choice of orbitals often changes a share by 10 to 60% of itself, and typically moves a centre by 0.1 eV, or by 0.3 for an early metal's d and 0.7 for a metal's p."}, "notes": ["Our DFT code projects the states on free atoms' orbitals, made orthogonal by Löwdin's method, and our own script averages over energy, so counts and shares are approximate.", "A shell's centre is the mean energy of the middle 80% of its filled states, over all its element's atoms, and its marks are the means around their 10% and 90% points. Its count includes its share of the bonds, so a formally empty shell has one too.", "What a shell has below the lowest energy that is counted, as in the 2s bands of N, O and F, is left out, so its count can be short.", "Energies are from the valence-band top, and states are counted down to −12 eV, or −17 for Cs 5p. A shell may have gaps between its marks, so its centre is a mean and needn't be a level. Weight in a distant band can pull a mark far out, and the centre too.", "The shares of the highest filled and the lowest empty state are means over any states that are degenerate with them. Those within 0.3 eV can differ, since a flatter band nearby can outweigh that state.", "The empty d shell of Cs isn't projected on, so the other atoms' shares take in part of that weight.", "These states are calculated without spin–orbit coupling, which would split Cs 5p.", "The remaining notes are on the crystal's structure and ground state.", "The gap in r²SCAN is typically 20 to 30% too narrow, by our tests."], "caution": "Some of these results are doubtful; see the notes after them.", "values": {"filled_shells": {"Cs 5p": {"electrons_per_atom": 6.0, "centre_eV": -6.21, "lower_mark_eV": -6.7, "upper_mark_eV": -5.1}, "Al 3p": {"electrons_per_atom": 0.8, "centre_eV": -5.8, "lower_mark_eV": -7.9, "upper_mark_eV": -2.8}, "P 3p": {"electrons_per_atom": 1.1, "centre_eV": -5.71, "lower_mark_eV": -9.5, "upper_mark_eV": -2.2}, "O 2p": {"electrons_per_atom": 5.1, "centre_eV": -3.15, "lower_mark_eV": -7.3, "upper_mark_eV": -0.9}}, "shares_within_0.3_eV_of_the_valence_band_top_percent": {"O 2p": 97, "the rest": 2}, "shares_within_0.3_eV_of_the_conduction_band_bottom_percent": {"O 2p": 2, "the rest": 97}, "shares_of_the_highest_filled_state_percent": {"O 2p": 98, "the rest": 2}, "shares_of_the_lowest_empty_state_percent": {"O 2p": 1, "the rest": 99}}, "structure": {"cell": {"a": 12.343, "b": 9.024, "c": 9.446, "beta": 94.89}, "sites": [["Cs", "4e", 0.0409, 0.1078, 0.24], ["Cs", "4e", 0.3549, 0.1218, 0.9968], ["Al", "4e", 0.3527, 0.6493, 0.8545], ["P", "4e", 0.1957, 0.7108, 0.5662], ["P", "4e", 0.2406, 0.0304, 0.5757], ["P", "4e", 0.4515, 0.5827, 0.1778], ["O", "4e", 0.0829, 0.6513, 0.5497], ["O", "4e", 0.1749, 0.161, 0.6079], ["O", "4e", 0.1823, 0.6163, 0.1205], ["O", "4e", 0.2522, 0.7205, 0.4294], ["O", "4e", 0.2687, 0.6353, 0.6824], ["O", "4e", 0.2723, 0.0146, 0.4255], ["O", "4e", 0.3515, 0.0362, 0.6782], ["O", "4e", 0.4361, 0.6899, 0.2978], ["O", "4e", 0.4437, 0.6531, 0.0323], ["O", "4e", 0.4483, 0.5089, 0.7828]], "relaxed_in": "r²SCAN", "starting_structure": "a measured one from the Crystallography Open Database"}, "ground_state": {"method": "r²SCAN", "program": "our DFT code", "energy_above_hull_meV_per_atom": 0, "magnetic_order": "none"}, "notes_on_the_results": {"notes": ["The highest energy at which Cs 5p holds most of the states is −5.88 eV, with no empty range between that and the next filled states.", "The rest of the states lies in shells that aren't named, such as most elements' outer s, or in no orbital, as between the atoms. At the conduction-band bottom it is so large that the named shells are a poor description. Most metals' empty p shells aren't projected on, so their neighbours' counts and shares take in part of that weight."]}, "run_times": {"this_property": ["Our DFT code, r²SCAN single point with density of states (64 atoms, 3×3×3 k-mesh, 180-point k-mesh for the density of states): 3.7 min on 16 vCPUs (AMD EPYC)."]}}